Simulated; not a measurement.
{"formula": "LiCrBr4", "space_group": "P2/m", "property": "lattice thermal conductivity", "of": {"temperature_K": 300}, "method": {"name": "the phonons' Boltzmann equation with three-phonon, four-phonon and isotope scattering but none by spins, and wave-like tunnelling between branches, on forces from r²SCAN+U+rVV10", "program": "The DFT code, phono3py 4.13 and FourPhonon 1.3, with our own scripts for the force constants", "known_error": "In our test of r²SCAN+rVV10 near 300 K on 14 crystals of layers or chains, and none of molecules, it was typically a factor of 1.4 from the measured value, and mostly too high. None of those was a metal or a magnet, or held hydrogen."}, "notes": ["The crystal is taken as perfectly ordered, and any mixing of its elements on one kind of site, as in a solid solution, would usually lower the conductivity, and greatly if their masses differ widely.", "The conductivity is a mean over directions, for the perfect lattice as it is at 0 K, whether or not that survives to this temperature.", "The force constants were fitted to the forces in 118 randomly displaced supercells, with Born charges found by perturbation theory with PBEsol+U, on the crystal as relaxed in that, with a U of 2.8 eV on Cr.", "Across weak bonds the value is the least sure: in three layered crystals, other random supercells moved it by 11 to 24%, and the ratio of the best direction to the worst by up to 37%.", "The forces are those of the antiferromagnetic state that was calculated, at 0 K. Heat that the spins carry is left out, and so is their scattering of phonons. That scattering would lower the lattice's part, above all where the spins are disordered. In our test at 300 K, MnF₂, MnO and MnTe, and NiO and Fe₂O₃ with a U, came out at 0.7 to 1.4 times their measured conductivities, but Cr₂O₃ at 3.4 times.", "The strongest bonds set the cubic forces' share, which says little of a loosely held atom.", "The carriers' medians are weighted by the heat that each mode carries, and that of the free path needn't be the product of the other two. These medians follow whichever modes still carry the heat, so more scattering can raise them.", "The carriers' speed along a direction is only its part that way, and the figures that name no direction are of the mean.", "Branches are counted from the lowest at each wavevector.", "The phonons' mesh has 2,057 wavevectors, and a listed mode's share of the heat is that of all its equivalent wavevectors together. The modes nearest Γ also stand for the longer waves that the mesh misses, so their shares, and those of the lowest frequencies, depend on the mesh.", "Tunnelling between branches is in the conductivity, and is left out of the shares of the heat and of the medians.", "An element's sites are numbered in the order in which the structure lists them.", "The heat capacity and the diffusivity too are the vibrations' alone.", "Wavevectors q are in the reciprocal axes of the conventional cell.", "The remaining notes are on the crystal's structure and ground state.", "In our tests on five chlorides and bromides, the gap in r²SCAN with a U was up to 1.5 eV too narrow.", "r²SCAN+U+rVV10 can choose the wrong magnetic order, or give one to a crystal that really has none."], "caution": "Some of these results are doubtful; see the notes after them.", "structure": {"cell": {"a": 6.07, "b": 3.701, "c": 6.519, "beta": 89.93}, "sites": [["Li", "1a", 0, 0, 0], ["Cr", "1f", 0, 0.5, 0.5], ["Br", "2m", 0.2369, 0, 0.3475], ["Br", "2n", 0.2382, 0.5, 0.8127]], "relaxed_in": "r²SCAN+U+rVV10 (U = 1 eV on Cr)", "starting_structure": "a calculated one from the Alexandria database"}, "values": {"conductivity_W_per_m_K": 2.8, "conductivity_by_axis_W_per_m_K": {"a": 0.76, "b": 5.4, "c": 2.1}, "isotopically_pure_conductivity_W_per_m_K": 2.8, "conductivity_in_100_nm_grains_W_per_m_K": 2.2, "conductivity_by_axis_within_one_100_nm_grain_W_per_m_K": {"a": 0.55, "b": 4.3, "c": 1.7}, "frequency_below_which_heat_is_carried_in_100_nm_grains_cm-1": {"50%": 57, "90%": 119}, "percent_of_heat_by_the_lowest_three_branches_in_100_nm_grains": 69, "lattice_thermal_diffusivity_mm2_per_s": 1.7, "isochoric_heat_capacity_MJ_per_m3_K": 1.6, "heat_carriers": {"median_free_path_nm": 15, "median_speed_km_per_s": 1.8, "median_lifetime_ps": 7.3, "percent_of_heat_capacity_that_carries_half_the_heat": 3.3}, "heat_carriers_along_the_best_direction": {"median_speed_km_per_s": 1.7, "median_lifetime_ps": 6.5, "percent_of_heat_capacity_that_carries_half_the_heat": 2.9}, "heat_carriers_along_the_worst_direction": {"median_speed_km_per_s": 1.2, "median_lifetime_ps": 18, "percent_of_heat_capacity_that_carries_half_the_heat": 0.3}, "frequency_below_which_heat_is_carried_cm-1": {"50%": 48, "90%": 114}, "percent_of_heat_by_frequency_cm-1": {"0 to 20": 11, "20 to 40": 29, "40 to 60": 20, "60 to 80": 14, "80 to 100": 11, "100 to 120": 8, "120 to 140": 5, "over 140": 3}, "percent_of_heat_by_branch": {"1": 22, "2": 20, "3": 32, "4": 7, "5": 4, "6": 3, "7 to 18": 12}, "modes_that_carry_the_most_heat": [{"branch": 3, "at": "q = (0, 1/17, 0)", "equivalent_wavevectors": 2, "frequency_cm-1": 22, "speed_km_per_s": 4.1, "lifetime_ps": 76, "percent_of_heat": 2.8}, {"branch": 3, "at": "q = (1/11, 1/17, 0)", "equivalent_wavevectors": 4, "frequency_cm-1": 23, "speed_km_per_s": 3.8, "lifetime_ps": 43, "percent_of_heat": 2.2}, {"branch": 3, "at": "q = (0, 0, 1/11)", "equivalent_wavevectors": 2, "frequency_cm-1": 16, "speed_km_per_s": 3.3, "lifetime_ps": 57, "percent_of_heat": 1.1}, {"branch": 3, "at": "q = (0, 1/17, 1/11)", "equivalent_wavevectors": 4, "frequency_cm-1": 26, "speed_km_per_s": 3.7, "lifetime_ps": 22, "percent_of_heat": 1.1}, {"branch": 3, "at": "q = (1/11, 1/17, 1/11)", "equivalent_wavevectors": 4, "frequency_cm-1": 26, "speed_km_per_s": 3.5, "lifetime_ps": 24, "percent_of_heat": 1.0}, {"branch": 3, "at": "q = (1/11, 0, 0)", "equivalent_wavevectors": 2, "frequency_cm-1": 13, "speed_km_per_s": 2.5, "lifetime_ps": 70, "percent_of_heat": 0.9}, {"branch": 3, "at": "q = (1/11, 0, −1/11)", "equivalent_wavevectors": 2, "frequency_cm-1": 18, "speed_km_per_s": 2.8, "lifetime_ps": 51, "percent_of_heat": 0.7}, {"branch": 2, "at": "q = (0, 1/17, 1/11)", "equivalent_wavevectors": 4, "frequency_cm-1": 16, "speed_km_per_s": 2.3, "lifetime_ps": 37, "percent_of_heat": 0.7}], "heat_capacity_weighted_anharmonic_linewidth_percent_of_frequency": 4.5, "cubic_forces_at_classical_thermal_displacements_percent_of_harmonic": 19, "four_phonon_percent_of_heat_carrying_phonons_scattering": 10, "tunnelling_percent_of_conductivity": 4}, "ground_state": {"method": "r²SCAN+U+rVV10", "program": "dft", "energy_above_hull_meV_per_atom": 23, "magnetic_order": "antiferromagnetic"}, "notes_on_the_results": {"notes": ["The conductivity would be 12% higher without four-phonon scattering, and 5% lower in the relaxation-time approximation.", "Our own correction for the longest sound waves, which phono3py's mesh samples poorly, gives 6% of the conductivity.", "The grains' walls are taken to scatter every phonon. The conductivity in grains includes 0.10 W/(m K) of tunnelling, which was calculated again with the walls' scattering added to the modes' widths. The values by axis within one grain include tunnelling.", "Tunnelling isn't calculated again for the mean values without four-phonon scattering and with one isotope of each element, but is held at 0.10 W/(m K).", "By the fitted force constants, the lowest optical mode at Γ is 84 cm⁻¹, with 100% of its kinetic energy on Br (52% on Br2 and 48% on Br1); and the lowest mode of the waves that double the cell, at q = (1/2, 0, 0), is 23 cm⁻¹, moving the atoms mostly along c, with 83% of its kinetic energy on Br (42% on Br1 and 42% on Br2) and 15% on Cr. Under 40 cm⁻¹ the fit can be off by tens of cm⁻¹, and can hide a weak instability. A mode can be low because its atoms are heavy, so these shares needn't show which atom is held most loosely.", "At 300 K its phonons are strongly damped. Heat then also shifts their frequencies, which is left out, and can change the value by a third or more.", "A separate calculation of its harmonic spectrum, by frozen waves, found no imaginary mode at its own wavevectors."]}, "run_times": {"this_property": ["Drawing of randomly displaced supercells: 1 s on 4 vCPUs (Intel Xeon).", "r²SCAN+U+rVV10 single point, 122 runs (spin-polarised): from 7 s (48 atoms, 5 k-points) to 86 s (60 atoms, 16 k-points) on 16 vCPUs, summing to 52 min.", "PBEsol+U single point (12 atoms, 30 k-points, spin-polarised): 10 s on 4 vCPUs (Intel Xeon).", "PBEsol+U relaxation (12 atoms, 30 k-points, spin-polarised, 7 steps): 24 s on 4 vCPUs (Intel Xeon).", "PBEsol+U relaxation (12 atoms, 120 k-points, spin-polarised, 2 steps): 10 s on 16 vCPUs (Intel Xeon).", "PBEsol+U single point with band energies, 2 runs (12 atoms, 120 k-points, spin-polarised): 14 s (bands at 35 k-points) and 20 s (bands at 80 k-points) on 16 vCPUs (Intel Xeon).", "PBEsol+U DFPT permittivity and Born charges with their ground state (12 atoms, 84 k-points, further k-points of its own for the field's response, spin-polarised): 64 s on 16 vCPUs (Intel Xeon).", "phono3py and FourPhonon, phonon Boltzmann transport with three-phonon scattering and randomly sampled four-phonon processes, after a fit of force constants to given forces (6 atoms, 2,057 three-phonon q-points): 5.7 min on 16 vCPUs (AMD EPYC).", "Together these used 16 vCPU-hours."]}}